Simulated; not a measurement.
{"formula": "Er(SeO3)Cl", "space_group": "Pnma", "property": "relaxed structure and formation energy", "method": {"name": "r²SCAN", "program": "our DFT code", "known_error": "On compounds of trivalent lanthanides with 4f in the core in our tests, it missed measured volumes by 1.5% and five formation enthalpies by 0.1 eV per atom on average. Its competing phases and elements may have used any of our builds. Put on one zero, their energies agreed within 0.13 meV per atom in nine of ten, but about one magnetic run in fifty ended in another state."}, "notes": ["A learned potential took the relaxation's first steps, and DFT finished it. No distortion of lower symmetry was looked for, except any that an order of spins or orbitals brings, so the crystal may be unstable against one.", "The hull is built from a list of measured and predicted phases of these elements, in the same method. Most of those were relaxed by a learned potential and then loosely by DFT, which in a few left the potential's cell as it was.", "A label such as O1 counts that element's sites, in the structure's order.", "Our list of phases has no other structure of this formula, so none was compared.", "Er is calculated as trivalent, with its 4f electrons held in the core, so their moment and levels are left out. Its PAW file is pslibrary's, regenerated with an added f projector that was set by agreement with VASP.", "Holding 4f in the core leaves false steps in formation energy from one lanthanide to the next. In our tests against measurement, and relative to La₂O₃, the sesquioxides in plain r²SCAN are bound too weakly by 0.4 eV for each Pr, 0.25 for Nd and 0.1 for Sm, and too strongly by up to 0.1 for Tb to Er and 0.2 for Tm. Gd's and Lu's, with 4f in the valence, are 0.15 and 0.2 too weak on that scale. The steps are smaller in alloys. The energy above the hull mostly cancels these steps. A frozen 4f shell overstates the lanthanides' contraction. In our r²SCAN tests against measured cells, insulators' volumes were typically 2% too large with Pr or Nd and 1 to 2% too small with Dy to Tm, against 0.5% too large with Y, La or Lu.", "The gap in r²SCAN is usually too narrow, but the 4f levels that are left out, above all Pr's and Tb's, can really lie inside a wide gap, and make the real one narrower still."], "structure": {"cell": {"a": 7.248, "b": 6.869, "c": 8.715}, "sites": [["Er", "4c", 0.1014, 0.25, 0.0386], ["Se", "4c", 0.2107, 0.25, 0.6331], ["Cl", "4c", 0.4332, 0.25, 0.1856], ["O", "4c", 0.2501, 0.25, 0.8222], ["O", "8d", 0.1397, 0.572, 0.0693]], "relaxed_in": "r²SCAN", "before_relaxation": {"source": "a measured one from the Crystallography Open Database", "space_group": "Pnma", "cell": {"a": 7.185, "b": 6.89, "c": 8.72}, "sites": [["Er", "4c", 0.1052, 0.25, 0.0399], ["Se", "4c", 0.2099, 0.25, 0.6338], ["Cl", "4c", 0.4408, 0.25, 0.1831], ["O", "4c", 0.2506, 0.25, 0.8192], ["O", "8d", 0.1422, 0.5737, 0.0686]]}}, "values": {"formation_energy_eV_per_atom": -2.251, "energy_above_hull_meV_per_atom": 0, "band_gap_eV": 4.98, "gap_is_direct": false, "least_direct_gap_eV": 5.07, "density_g_per_cm3": 5.05, "volume_Å3_per_atom": 18.08, "magnetic_order_without_4f_moments": "none", "dimensions_of_bonding": 3, "is_polar": false, "nearest_neighbours_Å": {"Se–O": 1.67, "Er–O": 2.17, "Er–Cl": 2.7}, "neighbours": {"Er": "5 O (1 at 2.17, 2 at 2.25 and 2 at 2.33 Å) and 2 Cl at 2.70 and 2.72 Å [ErO₅Cl₂ pentagonal bipyramid]", "Se": "3 O (1 at 1.67 and 2 at 1.73 Å) [SeO₃ trigonal pyramid]", "Cl": "2 Er at 2.70 and 2.72 Å (145° apart)", "O1": "1 Se at 1.67 Å and 1 Er at 2.17 Å", "O2": "1 Se at 1.73 Å and 2 Er at 2.25 and 2.33 Å"}, "shortest_distances_of_other_pairs_Å": {"Er–Er": 3.8}, "lowest_mixture_of_other_formulas": [{"formula": "Er2(SeO3)3", "space_group": "P-1", "share_of_atoms": 0.778, "formation_energy_eV_per_atom": -2.063, "structure_is_from": "the Materials Project"}, {"formula": "ErCl3", "space_group": "C2/m", "share_of_atoms": 0.222, "formation_energy_eV_per_atom": -2.635}], "energy_above_that_mixture_meV_per_atom": -61}, "measured": ["Measured at an unlisted temperature: a = 7.185 Å, b = 6.890 Å and c = 8.720 Å (Berdonosov et al., Journal of Solid State Chemistry 174, 111, 2003; COD 1535191). The relaxed volume is 0.5% larger. In the measured cell, the relaxed fractional coordinates put every atom within 0.06 Å of its measured place.", "Measured: volume 18.20 Å³/atom (diffraction)."], "notes_on_the_results": {"notes": ["Through its 2 Cl and 5 O, Er shares edges with 2 Er and 1 Se, and corners with 2 Er and 3 Se. Through its 3 O, Se shares an edge with 1 Er, and corners with 3 Er.", "The formation energy is relative to hcp Er (taken without spin, though weak 5d moments would lower that metal by about 20 meV per atom in r²SCAN with 4f frozen), trigonal Se, Cl₂ molecules and O₂ molecules.", "The relaxed crystal is itself among the listed phases, one from the Materials Project, and the Materials Project or the COD lists a sample in its space group.", "No moments survive from a start with parallel spins.", "The band gap is indirect, from the zone-boundary point k = (0.5, 0, 0) to a point near k = (0, 0.27, 0.25). The least direct gap lies at a point near k = (0.42, 0.29, 0.04). Here k is in the reciprocal axes of the conventional cell."]}, "run_times": {"relaxation_and_ground_state": ["The learned potential PET-OMat, first guess at the structure, which DFT may not use (24 atoms): 11 s on 4 vCPUs (Intel Xeon).", "Our DFT code, r²SCAN single point (24 atoms, 24 k-points, spin-polarised): 28 s on 4 vCPUs (AMD EPYC).", "Our DFT code, r²SCAN single point (24 atoms, 96 k-points): 9 s on 16 vCPUs (AMD EPYC).", "Our DFT code, r²SCAN relaxation (24 atoms, 24 k-points, 6 steps): 14 s on 16 vCPUs (AMD EPYC).", "Our DFT code, r²SCAN single point with band energies, 3 runs (24 atoms, 24 k-points): from 8 s (bands at 23 k-points) to 15 s (bands at 55 k-points) on 16 vCPUs (AMD EPYC), summing to 35 s.", "Together these used 18 vCPU-minutes."]}}